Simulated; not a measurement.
{"formula": "BiS2", "space_group": "C2/m", "property": "point defect", "of": {"defect": "Bi vacancy", "site": ["Bi", "4i", 0.203, 0, 0.1047]}, "method": {"name": "r²SCAN+rVV10 supercell at one k-point, searched from several starting structures in PBEsol, corrected for its size, and set against HSE06's band edges", "program": "VASP 6.6.1, with our DFT code for the band edges and the permittivity, and pydefect 0.10.1 for the correction", "known_error": "This sort of defect wasn't checked systematically, but donors' levels deeper than 0.1 eV were 0.4 eV from measured ones on average, and anion vacancies' 0.6 eV; formation energies were 0.5 eV off for Schottky and Frenkel pairs, nearly all in halides, and a like calculation of neutral oxygen vacancies was 0.8 eV off."}, "notes": ["Charges from +3 to −1 were calculated, in a supercell of 48 atoms whose images lie 10.0 Å apart. There, at one mean-value k-point, away from Γ, VASP relaxed 17 defect structures with PBEsol, and then, with r²SCAN+rVV10, the best at each charge that the defect held. A relaxation stops, often at its first step in the second functional, once it is predicted to gain under 4 meV more in the first or 8 meV in the second, and that gain is counted. One that runs out of steps may have up to 50 meV left. The size correction (after Kumagai and Oba) uses a static permittivity of 18 to 112 by axis. Of two sites it is on the one that is lowest at a charge of +1, by 0.14 eV in PBEsol. Its other charges were started only there, and on another site its levels may differ.", "Only the nearest neighbours are listed, so longer bonds may be left out.", "The remaining notes are on the crystal's structure and ground state.", "Without spin–orbit coupling, the gap in r²SCAN+rVV10 of a compound of Pb, Bi or Po can be far wider than the real one, as it is in PbTe and Bi₂Te₃.", "With spin–orbit coupling a gap in r²SCAN+rVV10 is usually too narrow, so it needn't be nearer the real one than the gap without."], "caution": "Some of these results are doubtful; see the notes after them.", "structure": {"cell": {"a": 15.835, "b": 4.021, "c": 11.403, "beta": 127.46}, "sites": [["Bi", "4i", 0.1053, 0, 0.3844], ["Bi", "4i", 0.203, 0, 0.1047], ["S", "4i", 0.1565, 0, 0.8409], ["S", "4i", 0.2866, 0, 0.6509], ["S", "4i", 0.4229, 0, 0.4653], ["S", "4i", 0.4642, 0, 0.052]], "relaxed_in": "r²SCAN+rVV10", "starting_structure": "a calculated one from the Materials Project"}, "values": {"stable_charges": null, "transition_levels": null, "formation_energy_with_fermi_level_at_valence_band_top_eV": null, "formation_energy_with_fermi_level_in_mid_gap_eV": null}, "ground_state": {"method": "r²SCAN+rVV10", "program": "our DFT code", "energy_above_hull_meV_per_atom": 11, "magnetic_order": "none"}, "notes_on_the_results": {"notes": ["The band edges are HSE06's, by our DFT code, 1.7 eV apart. Aligned by the mean electrostatic potential, HSE06's valence-band top lies 0.27 eV below r²SCAN+rVV10's, and its conduction-band bottom 0.13 eV above r²SCAN+rVV10's, whose gap is 1.30 eV with the supercell's settings. These values leave out spin–orbit coupling, which narrows the ground state's gap by 0.40 eV. Unless it is said below, a deep level stays put while those edges move, so its depth changes by that edge's shift.", "The defect's levels aren't settled, since at a charge of +3 the whole cell rearranged. Started from the same rearrangement, the perfect supercell gains nothing that matters in PBEsol, so the rearrangement is the defect's own, and reaches too far for this cell.", "The study goes on without counting those runs of the defect, so none of the numbers below is settled. That leaves no calculated state at a charge of +3, though one there may be stable. It may lie far lower, so any formation energy below may be far too high, and any charge beyond those that were calculated is a guess. As the Fermi level rises through the gap, the defect's charge goes from +1 to −1. (+1/−1) lies 0.79 eV above the valence-band top and 0.90 eV below the conduction-band bottom. It takes more than one electron at once (negative U), and there the charge 0 lies 0.26 eV higher.", "At a charge of +1, one S atom nearby moves 2.7 Å, into the empty site, and then has 2 S at 2.07 Å. At a charge of −1, one S atom nearby moves 1.9 Å, and then has 1 S at 2.03 Å.", "Formation energy, not settled: 1.87 eV with the Fermi level in mid-gap (1.13 eV at the valence-band top and 1.02 eV at the conduction-band bottom), under the conditions of growth that favour the defect most, with a chemical potential, counted from the element at 0 K, of −1.13 eV for Bi, in equilibrium with elemental S and solid Bi₂S₃ from the Materials Project. These energies put the crystal 11 meV per atom above its competing phases of other formulas, which is within the functional's error, so it is taken as level with them, which narrows the chemical potentials' range or fixes them.", "At a charge of 0 the defect can capture a hole from the valence-band top, which frees 1.05 eV. Its luminescence isn't settled, since its levels aren't, so these numbers are only for information. The atoms then rearrange, by 12.9 amu^½ Å in mass-weighted distance, and give 0.90 eV to phonons, so the emission peaks at 0.15 eV. An atom moves by 1.5 Å or more, so that distance is too long if a like site lies nearer. By the forces that set off that motion, the phonons' mean energy is 8 meV, and so the Huang–Rhys factor is 111. That makes the band 0.20 eV wide at half its height in the cold, and 0.51 eV at 300 K. The two states' parabolas cross 0.01 eV up, which is the classical barrier to capture without light. Any error in HSE06's gap passes into these energies. This capture is at the level (+1/0), 1.05 eV above the valence-band top and 0.64 eV below the conduction-band bottom. That isn't among the levels above, since the state at a charge of 0 misses being stable by 0.26 eV where it comes nearest. In that state, with one unpaired electron and 51% of the atoms' spin on two S, one S atom nearby moves 1.9 Å, and then has 1 S at 1.98 Å.", "At a charge of +3 at least one starting structure didn't settle, or rearranged the whole cell, and is left out.", "These further numbers aren't settled. A state at a charge of +3 isn't counted, since the whole cell rearranged. If it is counted, then by r²SCAN+rVV10's own states, at +3, +1, 0 and −1, (+3/+1) lies 0.04 eV above the valence-band top."]}, "run_times": {"this_property": ["Our DFT code, r²SCAN single point, 2 runs (12 atoms): 6 s (40 k-points) and 11 s (135 k-points) on 4 vCPUs.", "Our DFT code, r²SCAN single point with band energies, 3 runs (12 atoms, 40 k-points): from 6 s (bands at 63 k-points) to 8 s (bands at 87 k-points) on 16 vCPUs (AMD EPYC), summing to 21 s.", "Our DFT code, r²SCAN single point with band energies, 2 runs (12 atoms): 9 s (81 k-points, bands at 4 k-points) and 11 s (40 k-points, bands at 26 k-points) on 4 vCPUs (AMD EPYC).", "Our DFT code, HSE06 single point with band energies (12 atoms, 81 k-points, bands at 8 k-points): 4.2 min on 16 vCPUs (AMD EPYC).", "Our DFT code, r²SCAN DFPT Γ-point phonons, permittivity and Born charges with their ground state (12 atoms, 60 k-points, further k-points of its own for the field's response): 75 s on 16 vCPUs (AMD EPYC).", "Our DFT code, r²SCAN DFPT Γ-point phonons with their ground state (12 atoms, 240 k-points): 70 s on 16 vCPUs (AMD EPYC).", "pydefect, finite-size charge corrections, 19 runs: 2 to 4 s each on 4 vCPUs, summing to 50 s.", "Its runs, timed or not, include those on the perfect crystal, and any on an element, but not those behind its hull of competing phases."]}}